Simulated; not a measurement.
{"formula": "TiRu", "space_group": "Pm-3m", "property": "relaxed structure and ground state", "method": {"name": "MS2", "program": "VASP 6.6.1", "in_general": "The crystal is relaxed with density functional theory in VASP, a plane-wave PAW code, using MS2, a meta-GGA functional, with spin. DFT starts from a learned potential's guess (PET-MAD or PET-OMat) where that lies near the starting structure, and from the starting structure too where the guess goes far. A few collinear magnetic orders are tried wherever a moment survives, and the relaxation keeps the starting symmetry unless such an order lowers it. All this is at 0 K, for perfectly ordered crystals, without zero-point energy, spin–orbit coupling, a Hubbard U or long-range dispersion forces. VASP gives the energies, forces and stresses, and our own optimiser moves the atoms and the cell, with the stress corrected for the finite cutoff. In our tests, runs on one structure settled in states up to 0.17 eV per atom apart, and volumes were up to 8% too small."}, "structure": {"cell": {"a": 3.061}, "sites": [["Ti", "1a", 0, 0, 0], ["Ru", "1b", 0.5, 0.5, 0.5]], "relaxed_in": "MS2", "starting_structure": "a measured one from the Crystallography Open Database", "before_relaxation": {"space_group": "Pm-3m", "cell": {"a": 3.07}, "sites": [["Ti", "1a", 0, 0, 0], ["Ru", "1b", 0.5, 0.5, 0.5]]}}, "values": {"volume_Å3_per_atom": 14.35, "density_g_per_cm3": 8.62, "formation_energy_eV_per_atom": -0.834, "band_gap_eV": 0.0, "magnetic_order": "none"}, "measured": ["Measured at an unlisted temperature: a = 3.070 Å (Russian Metallurgy, page 155, 1973; COD 1537946). The relaxed volume is 0.9% smaller."], "notes_on_the_results": {"notes": ["Relaxed TiRu: space group Pm-3m, 2 atoms in the primitive cell, 14.35 Å³ per atom, 8.62 g/cm³", "Neighbours: Ti has 8 Ru at 2.65 Å and 6 Ti at 3.06 Å. Ru has 8 Ti at 2.65 Å and 6 Ru at 3.06 Å.", "Formation energy: −0.834 eV per atom, from hcp Ti (space group P6_3/mmc) and hcp Ru (space group P6_3/mmc).", "Magnetism: no moments. No lower state came from starting with parallel spins.", "Band gap (MS2): none, so it is a metal. Its electrons could fill whole bands, but these overlap the next by at least 1.89 eV. The density of states at the Fermi level, averaged over about 0.1 eV, is 0.23 per eV per atom."]}, "run_times": {"this_calculation": ["VASP, MS2 single point, 3 runs (2 atoms, light settings): from 20 s (256 k-points, spin-polarised) to 35 s (1,372 k-points, spin-polarised) on 4 vCPUs (AMD EPYC), summing to 76 s.", "The learned potential PET-OMat, finite-difference Hessian to precondition DFT's relaxation, 2 runs (2 atoms): 6 to 12 s each on 4 vCPUs.", "VASP, MS2 relaxation, 2 runs (2 atoms, 3 steps): 57 s (1,458 k-points) and 1.9 min (3,456 k-points) on 4 vCPUs (AMD EPYC).", "VASP, MS2 single point with band energies (2 atoms, 1,458 k-points, bands at 140 k-points): 40 s on 4 vCPUs (AMD EPYC).", "Together these used 20 vCPU-minutes."]}}